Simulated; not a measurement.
{"formula": "Na5ErMo4O16", "space_group": "I4_1/a", "property": "electronic permittivity and Born charges", "method": {"name": "HSE06 perturbation theory, with the ions held, on the structure from r²SCAN", "program": "our DFT code", "known_error": "In our tests of HSE06 on 19 crystals without moments, the electronic permittivity was typically 2% from the measured one, and at worst 35% too low, but no tested crystal had 4f in the core."}, "notes": ["The indices and the reflectance, at normal incidence, hold well below the gap and above the vibrations, and the polarisability is by Clausius and Mossotti's relation. A single permittivity is a mean over directions, and the single index and the reflectance follow from the mean electronic permittivity. The principal indices are listed lowest first, and the birefringence is their spread.", "Tensors have x along a and y in the plane of a and b, and a Born tensor is that of the atom at its site's listed position, with a row for each direction of the field. An element's sites are numbered in the structure's order.", "The structure's stability wasn't tested in HSE06.", "The remaining notes are on the crystal's structure and ground state.", "Er is calculated as trivalent, with its 4f electrons held in the core, so their moment and levels are left out. Its PAW file is pslibrary's, regenerated with an added f projector that was set by agreement with VASP.", "The gap in r²SCAN is usually too narrow, but the 4f levels that are left out, above all Pr's and Tb's, can really lie inside a wide gap, and make the real one narrower still."], "values": {"electronic_permittivity": 3.03, "refractive_index": 1.74, "principal_refractive_indices": [1.736, 1.736, 1.752], "birefringence": 0.016, "reflectance_below_the_gap": 0.073, "electronic_polarisability_Å3_per_formula_unit": 35.0, "electronic_permittivity_tensor": [[3.01, 0, 0], [0, 3.01, 0], [0, 0, 3.07]], "born_charges_e": [{"site": "Na1", "mean": 1.21, "tensor": [[1.06, -0.13, 0], [0.13, 1.06, 0], [0, 0, 1.52]]}, {"site": "Na2", "mean": 1.21, "tensor": [[1.37, 0.03, 0.06], [-0.12, 1.15, -0.09], [0.16, -0.12, 1.12]]}, {"site": "Er", "mean": 4.42, "tensor": [[4.55, 0.25, 0], [-0.25, 4.55, 0], [0, 0, 4.15]]}, {"site": "Mo", "mean": 4.21, "tensor": [[3.76, -0.14, -0.34], [0.22, 4.41, 0.25], [0.09, 0.7, 4.46]]}, {"site": "O1", "mean": -1.54, "tensor": [[-2.03, 0.41, 0.86], [0.37, -1.0, -0.29], [1.01, -0.15, -1.58]]}, {"site": "O2", "mean": -1.89, "tensor": [[-2.35, 0.09, -1.39], [0.03, -1.1, 0.12], [-1.37, 0.11, -2.22]]}, {"site": "O3", "mean": -1.88, "tensor": [[-0.99, -0.42, -0.37], [-0.46, -3.15, -0.63], [-0.11, -0.55, -1.51]]}, {"site": "O4", "mean": -1.52, "tensor": [[-0.83, -0.01, -0.23], [-0.02, -2.04, -1.06], [-0.11, -1.09, -1.69]]}]}, "structure": {"origin_choice": 2, "cell": {"a": 11.342, "c": 11.294}, "sites": [["Na", "4a", 0, 0.25, 0.125], ["Na", "16f", 0.12, 0.0455, 0.8444], ["Er", "4b", 0, 0.25, 0.625], ["Mo", "16f", 0.0927, 0.0678, 0.364], ["O", "16f", 0.0309, 0.3977, 0.2755], ["O", "16f", 0.061, 0.3621, 0.7875], ["O", "16f", 0.0817, 0.428, 0.5607], ["O", "16f", 0.1802, 0.4654, 0.9791]], "relaxed_in": "r²SCAN", "starting_structure": "a calculated one from the Materials Project"}, "ground_state": {"method": "r²SCAN", "program": "our DFT code", "energy_above_hull_meV_per_atom": 0, "magnetic_order_without_4f_moments": "none"}, "run_times": {"this_property": ["Our DFT code, HSE06 single point (52 atoms, 4 k-points): 3.4 min on 16 vCPUs (Intel Xeon).", "Our DFT code, HSE06 DFPT permittivity and Born charges with their ground state (52 atoms, 4 k-points): 5.2 min on 32 vCPUs (AMD EPYC).", "Together these used 3.7 vCPU-hours."]}}